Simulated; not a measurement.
{"formula": "InN", "crystal": "InN", "space_group": "P6_3mc", "property": "how much a point defect lowers the lattice thermal conductivity", "of": {"defect": "C on N's site", "site": "2b (0.3333, 0.6667, 0.3772)", "charge": 0, "unpaired_electrons": 1, "guest's_distance_from_that_site_in_r²SCAN_Å": 0.02, "masses_amu": {"C": 12.0, "N": 14.0}, "1e20_per_cm3_as_percent_of_the_atoms": 0.16}, "series": ["Defects on N's site in InN, at a charge of 0, as scatterers of heat", "C on N's site in InN, at each charge, as a scatterer of heat", "C on N's site in different crystals, at a charge of 0, as a scatterer of heat"], "method": {"programs": "VASP 6.6.1 for the forces, phono3py 4.13 for three-phonon scattering and the Boltzmann equation, FourPhonon 1.3 for four-phonon scattering, and our own scripts for the sum over the three lowest branches, isotope scattering (by Tamura's formula), relaxations, force constants and T-matrix", "steps": ["The defect's spin and starting structure were taken from a separate search of ours in VASP, among several structures.", "It was relaxed in r²SCAN in supercells of 72 and 192 sites, and from r²SCAN's structure in HSE06 and in PBEsol in 72, each at that method's own lattice constants, with its spin held. Since one k-point can distort a defect in the small supercell, r²SCAN relaxed it there with 3 symmetric ones, and the force that one alone then leaves was taken out of the other two methods' relaxations. Its distances and stretching constants are given for the large supercell in r²SCAN, and for the small one in the other two. ", "In each of those, force constants were calculated for the guest and its first neighbours, and for any far-moved or spin-bearing atoms and their neighbours, by moves of ±0.02 Å, with symmetry used for equivalent atoms. In r²SCAN's small supercell that was done for the nearest 18 atoms, out to about the second neighbours, and every method takes the outer ones' part from there. HSE06 and PBEsol take the change from the small supercell to the large one from r²SCAN. Further out, to about 10 Å, the change in the force constants comes from the defect's strain and the pure crystal's third-order constants.", "Each phonon's rate of scattering is the T-matrix's, which holds to all orders for one defect in an endless crystal (after Mingo and others, 2010). It's averaged over the defect's orientations, multiplied by the concentration, and added to the phonon's other rates. A rate that is given for a frequency is a weighted mean over the phonons within about 12% of it, each scaled to it as the fourth power (or within about 20% and as the square, for the pure crystal's). So near a sharp resonance it can be far from the rate at that very frequency. Mass and bonds interfere, so their separate parts don't add up to the whole. A resonance here is a frequency at which one scattering channel's phase shift rises through an odd multiple of π/2, where that channel scatters as strongly as it can. It may be sharp or very broad, and is counted only if the shift goes on by at least 0.1π before it falls back. The shifts are found with the crystal's spectrum smoothed over about 0.2% of its highest frequency, so a resonance that needs a sharper feature of that spectrum, such as a flat band's edge, isn't counted. In 200 tests on coarser grids of frequencies and wavevectors, 96% gave the same result within 3%. In the others the lowest resonance moved by up to 60%, or was found on only one grid.", "The pure crystal was relaxed in each method, at 0 K and with no thermal expansion. HSE06's was relaxed in r²SCAN with the hybrid's change in the forces and stress added, as found in a supercell of 72 atoms.", "Its harmonic force constants come from moving each atom by ±0.02 Å, in r²SCAN in a supercell of 192 atoms. HSE06's and PBEsol's are those, plus the method's own difference from r²SCAN in 72 atoms. Each supercell has one k-point, away from Γ, and a cutoff of 420 eV. The dipoles' long-range part has VASP's Born charges in PBEsol, and the electronic permittivity in HSE06 from our DFT code. It's multiplied by 1.08 in HSE06 and 0.89 in PBEsol, as fitted to their distant force constants.", "Its third- and fourth-order constants were fitted to the forces in small, randomly shaken supercells, in r²SCAN and in PBEsol. HSE06 has no fit of its own. It takes r²SCAN's, with the third order multiplied by 1.02, the ratio of the two methods' cubic forces in one shaken supercell.", "The conductivity is the lattice's alone, with three-phonon, four-phonon and natural isotope scattering, and is a mean over directions unless one is named. Relaxation times were summed over a mesh of 10,625 wavevectors, except in the three lowest branches, which our own script summed over 6,000 distinct ones that crowd towards Γ. There the three- and four-phonon rates are interpolated, with the three-phonon ones near Γ calculated on meshes two and four times as fine. For longer waves than were calculated, both are taken to fall as the square of the frequency. What the full solution of the Boltzmann equation adds to the relaxation times' result was taken from a mesh of 2,025 wavevectors, and the tunnelling between branches was added."], "known_error": "This method missed our pass mark against measurements at 300 K. For 11 impurities that give few free carriers, r²SCAN's added thermal resistivity is typically off by a factor of 1.6, either way, where the mark was 1.5. The worst three are off by 2.5 to 3, and the conductivity itself typically by 22%. Of 21 pairs of their samples that differ clearly, 15 are in the right order. A twelfth impurity gave no result. The change in the force constants is cut off beyond the nearest atoms, in every method alike. Against r²SCAN's own forces for a frozen sound wave, on ten dopants, that put the bonds' part of the scattering off by about 10% in the middle of the acoustic band, and by a typical factor of 1.5 (2.7 at worst) at the lowest frequencies tested, either way. Against published calculations of 12 defects, r²SCAN's added resistivity is within 40% for nine. For three shallow dopants it's about two to four times smaller than theirs, which we haven't explained."}, "results": {"r²SCAN": {"mean_conductivity_at_300_K_W_per_m_K": {"pure": 114, "1e17 per cm³": 114, "1e18 per cm³": 112, "1e19 per cm³": 98.7, "1e20 per cm³": 53.3, "1e21 per cm³": 14.8}, "defects_per_cm3_that_lower_it_by": {"a tenth": 7.1e+18, "half": 8.6e+19}, "with_1e20_defects_per_cm3": {"fall_at_300_K_percent": 53, "added_thermal_resistivity_at_300_K_m_K_per_kW": 10, "conductivity_at_300_K_with_part_of_the_scattering_W_per_m_K": {"the change of mass alone": 113, "the change of the bonds alone": 53.2}, "other_conductivities_W_per_m_K": {"across c, at 300 K": {"pure": 111, "with_defects": 50.4}, "along c, at 300 K": {"pure": 120, "with_defects": 59.2}, "at 200 K": {"pure": 196, "with_defects": 69.1}, "at 400 K": {"pure": 78.2, "with_defects": 43.1}, "at 600 K": {"pure": 46.4, "with_defects": 30.7}, "with boundaries that limit free paths to 20 nm, at 300 K": {"pure": 12.7, "with_defects": 10.6}, "with boundaries that limit free paths to 100 nm, at 300 K": {"pure": 35.3, "with_defects": 23.3}, "with boundaries that limit free paths to 1000 nm, at 300 K": {"pure": 80.0, "with_defects": 39.5}}, "below_which_half_of_the_heat_is_carried_by_relaxation_times_at_300_K": {"frequency_THz": {"pure": 2.7}, "free_path_nm": {"pure": 260}}, "mean_scattering_rates_of_phonons_at_300_K_per_ns": {"0.5 THz": {"by_the_defects": 0.13, "by_their_mass_alone": 6e-06, "by_their_bonds_alone": 0.13, "in_the_pure_crystal": 1.4}, "1 THz": {"by_the_defects": 2.3, "by_their_mass_alone": 9.3e-05, "by_their_bonds_alone": 2.3, "in_the_pure_crystal": 3.0}, "1.5 THz": {"by_the_defects": 16, "by_their_mass_alone": 0.00046, "by_their_bonds_alone": 16, "in_the_pure_crystal": 5.3}, "2 THz": {"by_the_defects": 50, "by_their_mass_alone": 0.0015, "by_their_bonds_alone": 50, "in_the_pure_crystal": 11}, "3 THz": {"by_the_defects": 25, "by_their_mass_alone": 0.0098, "by_their_bonds_alone": 25, "in_the_pure_crystal": 38}, "4 THz": {"by_the_defects": 19, "by_their_mass_alone": 0.0069, "by_their_bonds_alone": 19, "in_the_pure_crystal": 25}}}, "lowest_resonance": {"frequency_THz": 5.4}, "the_guest's_neighbours": [{"to": "1 In", "distance_Å": 2.18, "stretching_constant_eV_per_Å2": 8.2}, {"to": "1 In", "distance_Å": 2.18, "stretching_constant_eV_per_Å2": 7.3}, {"to": "1 In", "distance_Å": 2.19, "stretching_constant_eV_per_Å2": 6.1}, {"to": "1 In", "distance_Å": 2.22, "stretching_constant_eV_per_Å2": 4.3}], "N's_neighbours_in_the_pure_crystal": [{"to": "3 In", "distance_Å": 2.16, "stretching_constant_eV_per_Å2": 7.0}, {"to": "1 In", "distance_Å": 2.17, "stretching_constant_eV_per_Å2": 6.5}], "principal_stiffnesses_against_moving_that_atom_alone_eV_per_Å2": {"C": [10.0, 12.4, 13.9], "N in the pure crystal": [13.3, 14.0, 14.0]}}, "PBEsol": {"no_result": "Relaxed in PBEsol, in the small supercell, its highest filled level lies only 0.10 eV below the lowest empty one of that spin. Its vibrations would then mix those levels, which force constants don't describe."}}, "agreement": "Fewer than two methods gave a result, so there's nothing to compare.", "structure": {"host": {"cell_in_Å": {"r²SCAN": {"a": 3.552, "c": 5.729}, "HSE06": {"a": 3.541, "c": 5.712}, "PBEsol": {"a": 3.538, "c": 5.716}}, "sites_in_r²SCAN": [["In", "2b", 0.3333, 0.6667, -0.0022], ["N", "2b", 0.3333, 0.6667, 0.3772]], "starting_structure": "a measured one from the Crystallography Open Database"}, "the_guest's_place_in_r²SCAN_as_fractions_of_the_cell": [0.337, 0.67, 0.374], "nearby_atoms_in_r²SCAN_in_Å_from_the_guest_with_x_along_a_and_y_in_the_plane_of_a_and_b": [["C", 0.0, 0.0, 0.0], ["In", 0.02, 0.0, -2.18], ["In", -0.05, 2.06, 0.71], ["In", 1.75, -1.09, 0.72], ["In", -1.79, -1.05, 0.76], ["N", 3.53, -0.03, 0.02], ["N", -1.78, -1.03, -2.87], ["N", 1.75, 3.07, 0.02], ["N", 1.78, -1.05, -2.89], ["N", -0.01, 2.06, -2.89], ["N", -3.55, -0.01, 0.02], ["N", 1.78, -1.05, 2.9], ["In", 0.0, 0.0, 3.56], ["N", -0.01, 2.06, 2.9], ["N", -1.78, -3.09, 0.02], ["N", -1.81, 3.1, 0.01], ["N", -1.8, -1.04, 2.92], ["N", 1.78, -3.13, 0.01]]}, "notes": {"on all the methods": ["These values are for this defect alone, spread at random, with no clusters or precipitates. The higher concentrations may be far more than the crystal can dissolve.", "Scattering by the defect's spin, or by its hopping between equivalent distortions, is left out.", "Spin–orbit coupling is left out.", "In r²SCAN, the added resistivity at 1e20 per cm³ changes by 1.8% without the finest mesh of wavevectors, by relaxation times, and by 7.6% if the second neighbours' own force constants come from the strain alone.", "The pure crystal's band gap closes, or nearly so, at Γ in PBEsol. The supercells' k-points avoid Γ, and have a gap.", "The pure crystal's own force constants and scattering rates were calculated once beforehand, in 780 core-hours, which the runs below leave out."], "on r²SCAN": ["Its highest filled level lies only 0.36 eV below the lowest empty one of that spin. The force constants are sensitive to that gap, and phonons may also scatter by exciting the electrons, which is left out."]}, "run_times": ["r²SCAN relaxation in VASP, 4 runs (72 to 192 atoms): 331 to 4,441 s each on 32 vCPUs (AMD EPYC, Intel Xeon).", "r²SCAN force constants in VASP, 14 runs (72 to 192 atoms): 1,490 to 11,984 s each on 32 vCPUs (AMD EPYC, Intel Xeon).", "the change in the force constants, and the supercell's stability, 4 runs: 1 to 2 s each on 4 vCPUs (AMD EPYC).", "the T-matrix, and the Boltzmann equation in phono3py, 2 runs: 212 to 223 s each on 16 vCPUs (Intel Xeon).", "the scattering's phase shifts, for any resonances, 2 runs: 67 to 70 s each on 16 vCPUs (AMD EPYC).", "HSE06 relaxation in VASP, 3 runs (72 atoms): 3,299 to 3,550 s each on 32 vCPUs (AMD EPYC, Intel Xeon).", "HSE06 single point, with the orbitals' phases, in VASP (72 atoms): 958 s on 32 vCPUs (Intel Xeon).", "HSE06 force constants in VASP, 5 runs (72 atoms): 4,180 to 7,730 s each on 32 vCPUs (AMD EPYC).", "PBEsol relaxation in VASP (72 atoms): 772 s on 16 vCPUs (Intel Xeon)."]}